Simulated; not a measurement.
{"formula": "ZrTiCo2Ir2Zn2", "space_group": "P-4m2", "property": "magnetic ground state among collinear orders", "method": {"name": "r²SCAN", "program": "dft", "known_error": "On metals of V to Ni other than oxides and halides in our tests, it told rightly whether a magnet has a net moment or is an antiferromagnet in 82 of 96, made strong magnets' net moments 14% too large on average, and gave moments to 13 of 22 that have no magnetic order. Its competing phases and elements may have used any of our builds. Put on one zero, their energies agreed within 0.13 meV per atom in nine of ten, but about one magnetic run in fifty ended in another state."}, "notes": ["The moments are spins alone, and a site's is that within a sphere whose radius is about 0.4 of its atom's shortest bond.", "The values with spin–orbit coupling rest on a further run, with no atom moved and the spins started along c. All the others leave it out.", "r²SCAN puts the magnetic metals Cr, Fe and Co too low in energy beside many of their compounds, so one that has been made can seem unstable, most of all where that element is among its competing phases.", "Plain r²SCAN's moments in the antiferromagnetic metals that we tested were about right where the measured ones are large, but 1 to 2 μB too high where those are about 2 μB or less. Plain r²SCAN also gives moments, small or large, to many metals that have no magnetic order."], "caution": "Some of these results are doubtful; see the notes after them.", "values": {"magnetic_order": "antiferromagnetic", "kind_of_order_is_decided_in_this_method": true, "net_moment_μB_per_formula_unit": 0.0, "site_moments_μB": {"Zr": [0.06, -0.06], "Ti": [0.11, -0.11], "Co": [1.24, -1.24], "Ir": [0.06, -0.06]}, "with_spin_orbit": {"sizes_of_spin_moments_μB": {"Co": 1.24}}, "without_it_on_the_same_k_points": {"sizes_of_spin_moments_μB": {"Co": 1.24}}, "list_of_orders": [{"order": "the ground state's order (spins opposed in half of the Co–Co pairs at 4.20 Å, half at 4.28 Å, half at 4.44 Å and none at 6.17 Å)", "energy_meV_per_magnetic_atom": -45}, {"order": "spins opposed in half of the Co–Co pairs at 4.20 Å, all at 4.28 Å, half at 4.44 Å and none at 6.17 Å (no moment on Ti)", "energy_meV_per_magnetic_atom": -38}, {"order": "spins opposed in all of the Co–Co pairs at 4.20 Å, none at 4.28 Å, all at 4.44 Å and none at 6.17 Å (no moment on Ti)", "energy_meV_per_magnetic_atom": -36}, {"order": "spins opposed in all of the Co–Ti pairs at 2.59 Å, none of the Co–Co pairs at 4.20 Å, none at 4.28 Å, all at 4.44 Å and all at 6.17 Å (0.3 μB on Ti)", "energy_meV_per_magnetic_atom": -6.3}, {"order": "parallel spins (0.4 μB on Ti)", "energy_meV_per_magnetic_atom": 0}]}, "structure": {"cell": {"a": 4.247, "c": 6.272}, "sites": [["Zr", "1a", 0, 0, 0], ["Ti", "1c", 0.5, 0.5, 0.5], ["Co", "2g", 0, 0.5, 0.264], ["Ir", "2g", 0, 0.5, 0.7368], ["Zn", "1b", 0.5, 0.5, 0], ["Zn", "1d", 0, 0, 0.5]], "relaxed_in": "r²SCAN", "starting_structure": "a calculated one from the Open Quantum Materials Database"}, "ground_state": {"method": "r²SCAN", "program": "dft", "energy_above_hull_meV_per_atom": 67}, "notes_on_the_results": {"notes": ["By their coarse meshes of k-points, the list's energies can be several meV off.", "Spins are opposed in half of the Co–Co pairs at 4.22 Å and in half at 4.25 Å. The spins form (100) layers 2.1 Å apart, two up and two down.", "This is the lowest state found from 11 collinear starts. The list's distances and energies, per Co, are from rougher runs with fewer k-points, on the structure relaxed from parallel spins. With the two compared states relaxed and with the full k-points, this state lies 46 meV per Co below parallel spins. The list leaves out further states, from −34 up."]}}